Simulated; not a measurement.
{"film": "amorphous In–Ga–Zn oxide (In:Ga:Zn = 2:1:2)", "defect": "one F in place of an O", "series": "F atoms in place of O in amorphous In–Ga–Zn oxide (In:Ga:Zn = 2:1:2), from site to site", "method": "Plane-wave PAW DFT in our DFT code, at the one k-point (¼, ¼, ¼) and at the film's own fixed lattice. r²SCAN found the structures, with the middle of a smooth cutoff at 330 eV in the searches and then at 540 eV. HSE06, DD-PBE0 and HISS are single points at those structures, at 510 eV. DD-PBE0 has 1/ε∞ = 0.265 of exact exchange, by the film's calculated ε∞, and HISS is a double range-separated hybrid. An even number of electrons was relaxed without spin, and then tested for a lower magnetic state in r²SCAN, but not in the hybrids. \"HSE06, relaxed\" is no single point, but has each structure converged again in HSE06. At each charge DFT relaxed starting structures about the site. Where a first round of those gave a form of the wanted sort, with an even number of electrons, a learned potential proposed more. The lowest form of that sort was taken, which needn't be the lowest in the cell. Where hops were searched, it then settled, step by step, into any lower minimum that it reaches with its charge kept, either over less than 0.2 eV or, if that minimum is no hop away, by a way no higher than its lowest hop. The film wasn't annealed about it. At +1 it's the ion F⁻ at the chosen O's site, or within 2.5 Å of it. At −1, r²SCAN searched for a form that traps two further electrons on metals, of which one lies within 4.2 Å of that site or of the ion. Where there is none, or the level (+1/−1) lies over the conduction edge, it's a shallow donor as far as this search shows, and any such trap is at most metastable. Its starts had the ion at or beside its site, so that form and level are for an ion that has had no time to diffuse away. Parting into a neutral vacancy and a distant ion is often lower, and is estimated apart, where both were calculated. That adds the vacancy's formation energy to that of the added ion that is its cell's lowest in r²SCAN, with no interaction or barrier. Charge 0 wasn't searched, since all three traps of one electron that we tested gave it to the band in a larger cell. A formation energy has the Fermi level at the same method's conduction edge, counts F from ½F₂ and O from ½O₂ at rest, and has Kumagai and Oba's correction for a charge's images. A level (q/q′) is the Fermi level at which those charges' lowest forms tie. Unless they say otherwise, levels are counted from the same method's conduction edge in the perfect cell, with its atoms at rest, so a positive one is in the band. The valence edge is that cell's highest filled level, and a level under it means that the holes would rather be in the band. Two charges' forms may lie at different places, and what is calculated from both then includes the energy of that move. The edges are from a 2×2×2 mesh through Γ. Electrons that spread over more than a quarter of the atoms are the band's, and give no value. Atoms' charges and spins, lengths and harmonic wavenumbers are r²SCAN's, the last with all but the defect's own atoms held. A free energy adds the ideal gases, those atoms' modes and an O₂'s spin states, less the chosen O's three modes for each O of the film that those atoms include or replace, and no other change in the film's vibrations or edges. To see whether the glass itself had relaxed, each of r²SCAN's forms was undone and relaxed, which can miss a gain. A form one hop away wasn't, and may include one. It's the end of a hop that was recorded, and others may end lower. In, Ga and Zn count as bonded to O, F or N within 2.65, 2.35 and 2.5 Å, and to Cl within 0.35 more. Two anions are bonded within 2.1 Å, or 2.3 with Cl. A metal's count of O leaves out an added O₂. Its bond to O is broken or made if it passes that length by 0.15 Å on both sides. Coordinates are in Å from the middle of the defect's anions, or from the O that has most of a lone hole, as are a form's distances to the chosen site and to other forms. The film's change leaves out any atom that is added or taken out, with its bonds.", "film's_making": "The film is modelled by 7 cubic, periodic and stoichiometric cells of 161 atoms, with no surface and no hydrogen of their own. A learned potential cooled each from a melt, at 10 K/ps from 1,900 to 700 K, at no pressure. 1 more of this film's cells was dropped for beginning to crystallise. r²SCAN relaxed the cells to zero pressure, though a cube keeps a shear stress of about 1 GPa, and aged them: it put a vacancy (neutral, and +2) or a proton at each O, or a hydride beside each metal atom, relaxed, undid that and relaxed again, and kept any form that was over 0.04 eV lower with no O–O or metal–metal bond. A wider search can still find lower ones. A sputtered or ALD film isn't made so, and its structure may differ.", "known_errors": "At 30 sites of ten such defects in three compositions, r²SCAN's search was repeated with up to twice the starts and other random shakes. Of their 55 forms, 51 kept their energy within 0.05 eV. The other four differed by 0.3 to 0.5 eV (20 to 35% of r²SCAN's mean gap), two each way, so a search can miss a lower form. The two that fell were among the five traps beside F or Cl, so the level (+1/−1) may well be too high, there by 0.15 eV. In cells four times as large, relaxed again in r²SCAN at the lower cutoff and with no new search, 55 formation energies moved by 0.13 eV, and 39 levels by 0.12 (root mean squares; both about 9% of that gap). Those of charged added O, of two holes and of two trapped electrons moved by up to 0.5. At the same structures, 16 r²SCAN levels differed in VASP by 0.04 eV, and 47 formation energies by 0.08 (root mean squares; 3 and 6% of that gap). From each method's conduction edge, 27 two-electron levels of added O, and of N, F or Cl in an O's place, lay on average 0.60 eV higher in r²SCAN than in the RPA with G₀W₀'s edge, and 0.42 higher in HSE06 (20 and 14% of G₀W₀'s gap). DD-PBE0's and HISS's differed from the RPA's by 2 and 4% of it (root mean squares).", "lab_check": "No energy or level of this defect in an amorphous film was compared with a measurement, so those and their trends with composition are unchecked. In crystals, the enthalpies of making ZnF₂ and GaF₃ from their metals' oxides and F₂, with O₂ given off, were compared with measured ones, at 298 K and with r²SCAN's harmonic modes. HSE06's were 2.5% off (0.05 eV for each F; a root mean square), within our bar of 0.2 eV, r²SCAN's and DD-PBE0's 3%, and HISS's 6%. In crystalline In₂O₃ and ZnO, r²SCAN's search found no form that traps further electrons. That agrees with measured films of In₂O₃ and (Mg,Zn)O, in which F is a shallow donor, though most of their F gives no carrier. HSE06's gap of amorphous InGaZnO₄ is 21% under measured ones, and DD-PBE0's and HISS's are 8 to 9% over.", "cell": {"atoms": "In28 Ga14 Zn28 O91", "side_Å": 12.72, "film's_density_g/cm³": 6.03}, "site": "cell 4, site 157 (InGa2), an O that was chosen at random, apart from its cell's others", "that_O_in_the_perfect_film": {"its_metals_(and_how_many_O_each_has)": "Ga at 1.78 Å (4 O), Ga at 1.91 Å (5 O), In at 2.15 Å (6 O)", "Bader_charge_e": -1.32, "electron's_potential_energy_over_the_mean_at_O_eV": 0.33, "atoms_within_3.5_Å_of_it_xyz": "O 0.00 0.00 0.00; Ga 0.51 -0.13 1.70; Ga 0.60 1.20 -1.35; In -1.72 -0.99 -0.81; O -0.82 0.41 -2.34; O 0.51 2.71 -0.11; O 2.33 0.42 -1.50; O -1.20 -2.63 0.47; O -0.95 -0.66 2.72; O 1.53 -1.63 2.02; O 1.11 1.34 2.63; O -3.09 0.00 0.64; O -0.89 -2.37 -2.24; Zn 2.63 -1.49 -1.57; Ga 0.20 2.84 1.96; Zn -2.78 2.02 0.38"}, "cell's_gap_eV": {"r²SCAN": 1.25, "HSE06": 2.37, "DD-PBE0": 3.21, "HISS": 3.31, "HSE06, relaxed": 2.43}, "calculated_static_permittivity_in_the_correction": 13.2, "charges": [{"charge": "+1", "starting_structures": "23", "it_is": "a fluoride ion", "its_anions": [{"atom": "F", "its_metals_(and_how_many_O_each_has)": "Ga at 1.83 Å (3 O), Ga at 2.21 Å (4 O), In at 2.28 Å (6 O)", "Bader_charge_e": -0.79}], "from_the_chosen_site_Å": 0.47, "film's_change": {"furthest_move": "O by 0.76 Å", "move_over_0.5_Å": "2 O", "bonds_broken": "1 In–O and 2 Zn–O", "bonds_made": "1 In–O and 1 Ga–O"}, "atoms_within_3.5_Å_xyz": "F 0.00 0.00 0.00; Ga 0.92 -0.33 1.55; Ga 1.00 1.09 -1.64; In -1.52 -1.30 -1.09; O -0.45 0.20 -2.43; O 0.82 2.51 -0.36; O 2.43 0.03 -1.18; O -0.58 -0.85 2.51; O -2.79 -0.21 0.41; O -0.82 -2.77 0.26; O 1.48 1.19 2.34; O 1.87 -1.85 1.56; Zn -2.48 1.81 0.13; O -1.31 2.36 1.58; Ga 0.51 2.67 1.72; Ga -2.35 -0.67 2.16", "its_own_atoms'_wavenumbers_cm⁻¹": [527, 298, 192], "formation_energy_eV": {"r²SCAN": -1.45, "HSE06": -1.31, "DD-PBE0": -0.97, "HISS": -1.02, "HSE06, relaxed": -1.24}, "of_which_the_images'_correction_in_r²SCAN_eV": 0.1, "to_add_for_a_free_energy_eV": {"against": "1 bar of F₂ and 0.2 bar of O₂", "100 °C": -0.05}}, {"charge": "−1", "starting_structures": "44, of which 34 shared their charge with a band, or had no bond to hold it", "it_is": "a fluoride ion, with two electrons trapped near it", "its_anions": [{"atom": "F", "its_metals_(and_how_many_O_each_has)": "Ga at 1.91 Å (2 O), Ga at 2.21 Å (4 O), In at 2.32 Å (6 O)", "Bader_charge_e": -0.81}], "trapped_electrons": {"of_the_highest_filled_level": "Ga with 2 O has 26% (and gains 0.77 e), Ga with 4 O has 10% (and gains 0.31 e)", "closest_of_those_metals": "Ga–Ga at 2.46 Å, against 3.00 in the perfect film"}, "from_the_chosen_site_Å": 0.38, "film's_change": {"furthest_move": "O by 1.52 Å", "move_over_0.5_Å": "3 O, 2 Zn and 1 Ga", "bonds_broken": "1 In–O, 2 Ga–O and 4 Zn–O", "bonds_made": "1 In–O, 1 Ga–O and 3 Zn–O"}, "atoms_within_3.5_Å_xyz": "F 0.00 0.00 0.00; Ga 0.41 0.46 1.81; Ga 0.46 1.62 -1.44; In -2.04 -0.75 -0.79; O -1.02 0.72 -2.13; O -1.38 -2.26 0.54; O 2.18 0.89 -1.39; O 1.30 -1.17 2.14; O -1.12 -0.35 2.74; O 0.33 2.97 -0.16; Zn 2.24 -0.94 -1.97; O -3.15 0.41 0.64; O -1.18 -2.09 -2.19; Zn -0.24 -2.55 2.10", "its_own_atoms'_wavenumbers_cm⁻¹": [429, 262, 184], "trapped_electrons'_Kohn–Sham_level_from_the_conduction_edge_eV": {"r²SCAN": -0.04, "HSE06": -0.58, "DD-PBE0": -1.34, "HISS": -1.08, "HSE06, relaxed": -0.72}, "formation_energy_eV": {"r²SCAN": 1.41, "HSE06": 1.23, "DD-PBE0": 0.88, "HISS": 1.02, "HSE06, relaxed": 1.21}, "of_which_the_images'_correction_in_r²SCAN_eV": 0.06, "to_add_for_a_free_energy_eV": {"against": "1 bar of F₂ and 0.2 bar of O₂"}}], "between_the_charges'_forms_in_r²SCAN_Å": {"+1 and −1": 0.8}, "levels_from_the_conduction_edge_eV": {"(+1/−1)": {"r²SCAN": 1.43, "HSE06": 1.27, "DD-PBE0": 0.92, "HISS": 1.02, "HSE06, relaxed": 1.23}}, "stablest_of_these_charges_at_the_conduction_edge,_before_any_hop": {"r²SCAN": "+1", "HSE06": "+1", "DD-PBE0": "+1", "HISS": "+1", "HSE06, relaxed": "+1"}, "those_methods_agree_on_it": true, "formation_energy_of_this_site's_bare_vacancy,_before_any_settling_elsewhere,_by_charge_eV": {"+2": {"r²SCAN": 2.64, "HSE06": 2.81, "DD-PBE0": 3.57, "HISS": 3.96, "HSE06, relaxed": 2.92}, "0": {"r²SCAN": 3.49, "HSE06": 3.19, "DD-PBE0": 3.24, "HISS": 3.62, "HSE06, relaxed": 3.21}}, "energy_of_filling_it_from_½F₂,_with_electrons_at_the_conduction_edge_eV": {"from charge 0 to +1": {"r²SCAN": -4.94, "HSE06": -4.51, "DD-PBE0": -4.21, "HISS": -4.64, "HSE06, relaxed": -4.45}, "from charge +2 to +1": {"r²SCAN": -4.08, "HSE06": -4.12, "DD-PBE0": -4.54, "HISS": -4.98, "HSE06, relaxed": -4.16}}, "if_it_parts_into_that_vacancy_and_a_distant_ion": {"added_ions_compared_in_this_cell": 2, "formation_energy_of_the_lowest_at_−1_eV": {"r²SCAN": -3.25, "HSE06": -3.17, "DD-PBE0": -3.56, "HISS": -3.79}, "its_sum_with_the_neutral_vacancy's_eV": {"r²SCAN": 0.24, "HSE06": 0.03, "DD-PBE0": -0.32, "HISS": -0.16}, "that_sum_over_the_searched_form_at_−1_eV": {"r²SCAN": -1.16, "HSE06": -1.21, "DD-PBE0": -1.2, "HISS": -1.18}, "level_(+1/−1)_with_that_sum,_from_the_conduction_edge_eV": {"r²SCAN": 0.84, "HSE06": 0.67, "DD-PBE0": 0.32, "HISS": 0.43}, "note": "The bare vacancy is shallow in r²SCAN, so the band may take its electrons."}, "repeats": [{"method": "Exact exchange with RPA correlation in our DFT code, on r²SCAN's orbitals, with a screening cutoff of 200 eV and at the same k-point and structures. The program warns of so coarse a mesh, but in one InGaZnO₄ cell a 2×2×2 one moved a level and two barriers of vacancies or H by under 0.01 eV (about 1% of a barrier). The gap and the edge are G₀W₀'s, on r²SCAN, with a 2×2×2 mesh and a screening cutoff of 100 eV, and the images' correction is r²SCAN's.", "cell's_gap_eV": 2.71, "level_(+1/−1)_from_the_conduction_edge_eV": 0.95}], "notes": ["At charge +1, this is the form into which it settled while its hops were searched, 0.09 eV under the first search's lowest in r²SCAN. ", "At charge −1, in r²SCAN, the highest filled level lies over the conduction edge or within 0.3 eV of it, so in a larger cell the band may take its electrons.", "In r²SCAN, HSE06, DD-PBE0, HISS and relaxed HSE06 it's a shallow donor here, unless the ion can leave its site behind, and this form at −1 is at most metastable.", "HSE06's relaxation of the perfect film moved an atom by 0.7 Å, so its formation energies may include a change of the film's own."], "note_on_the_runs": "A run of rough relaxations has up to four, with the time of all and the steps of the longest.", "run_times": ["rough r²SCAN relaxations of a search, in our DFT code, 29 runs (161 atoms): 87 to 1,880 s each on 4 vCPUs (AMD EPYC, Intel Xeon).", "relaxations with a learned potential, and not DFT (161 atoms): 6 s on one shared H100.", "r²SCAN relaxation and single point, in our DFT code, 5 runs (161 atoms): 181 to 492 s each on 8 vCPUs (AMD EPYC, Intel Xeon).", "single points in HSE06, DD-PBE0, HISS, with the search for lower states, in our DFT code, 3 runs (161 atoms): 40 to 75 s each on one H100.", "HSE06 relaxation and single point, in our DFT code, 3 runs (161 atoms): 35 to 58 s each on one H100.", "r²SCAN force constants by finite differences, in our DFT code, 4 runs (161 atoms): 193 to 458 s each on 8 vCPUs (AMD EPYC, Intel Xeon).", "the molecule F₂ in each method, with its modes, in our DFT code (2 atoms): 199 s on 8 vCPUs (AMD EPYC).", "the molecule O₂ in each method, in our DFT code (2 atoms): 48 s on one H200.", "single point with r²SCAN, then GW, in our DFT code (161 atoms): 69 s on one H100.", "single point with r²SCAN, then the RPA, in our DFT code, 3 runs (161 atoms): 84 to 98 s each on one H100.", "rough r²SCAN relaxations of a search, in our DFT code (161 atoms): 46 s on 8 vCPUs (AMD EPYC).", "r²SCAN relaxation and single point, in our DFT code (161 atoms): 18 s on one H200.", "single points in HSE06, DD-PBE0, HISS, with the search for lower states, in our DFT code (161 atoms): 37 s on one H200.", "HSE06 relaxation and single point, in our DFT code (161 atoms): 30 s on one H200.", "single points in r²SCAN, HSE06, DD-PBE0, HISS, with the search for lower states, in our DFT code (161 atoms): 116 s on one H200.", "single points in HSE06, with the search for lower states, in our DFT code (161 atoms): 42 s on one H200."]}